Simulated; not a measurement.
{"formula": "C18H13Br", "space_group": "P-1", "property": "orbital make-up of the electronic states", "method": {"name": "r²SCAN+rVV10, with Löwdin's projections of the states", "program": "our DFT code", "known_error": "In our tests on 61 crystals, our DFT code and VASP agreed within 0.05 eV on a centre and 1 point on a share nine times in ten, but another choice of orbitals often changes a share by 10 to 60% of itself, and typically moves a centre by 0.1 eV, or by 0.3 for an early metal's d and 0.7 for a metal's p."}, "notes": ["Our DFT code projects the states on free atoms' orbitals, made orthogonal by Löwdin's method, and our own script averages over energy, so counts and shares are approximate.", "A shell's centre is the mean energy of the middle 80% of its filled states, over all its element's atoms, and its marks are the means around their 10% and 90% points. Its count includes its share of the bonds, so a formally empty shell has one too.", "Energies are from the valence-band top, and states are counted down to −12 eV, or −17 for C 2p and Br 4p. A shell may have gaps between its marks, so its centre is a mean and needn't be a level. Weight in a distant band can pull a mark far out, and the centre too.", "The shares of the highest filled and the lowest empty state are means over any states that are degenerate with them. Those within 0.3 eV can differ, since a flatter band nearby can outweigh that state.", "The rest of the states lies in shells that aren't named, such as most elements' outer s, or in no orbital, as between the atoms.", "These states are calculated without spin–orbit coupling, which would split Br 4p.", "The remaining notes are on the crystal's structure and ground state.", "In a crystal of molecules, the gap in r²SCAN+rVV10 was typically 35 to 45% narrower than by G₀W₀ in our tests."], "values": {"filled_shells": {"C 2p": {"electrons_per_atom": 3.1, "centre_eV": null, "lower_mark_eV": null, "upper_mark_eV": -1.0}, "H 1s": {"electrons_per_atom": 0.7, "centre_eV": -5.69, "lower_mark_eV": -9.7, "upper_mark_eV": -3.0}, "Br 4p": {"electrons_per_atom": 5.1, "centre_eV": -2.42, "lower_mark_eV": -5.7, "upper_mark_eV": -0.9}}, "shares_within_0.3_eV_of_the_valence_band_top_percent": {"C 2p": 87, "Br 4p": 12, "the rest": 1}, "shares_within_0.3_eV_of_the_conduction_band_bottom_percent": {"C 2p": 91, "H 1s": 1, "Br 4p": 1, "the rest": 7}, "shares_of_the_highest_filled_state_percent": {"C 2p": 85, "Br 4p": 14, "the rest": 1}, "shares_of_the_lowest_empty_state_percent": {"C 2p": 91, "H 1s": 1, "Br 4p": 1, "the rest": 7}}, "structure": {"cell": {"a": 6.967, "b": 9.59, "c": 10.211, "alpha": 83.56, "beta": 80.14, "gamma": 77.77}, "sites": [["C", "2i", 0.0101, 0.1771, 0.4424], ["C", "2i", 0.0501, 0.8361, 0.6779], ["C", "2i", 0.0756, 0.7049, 0.4851], ["C", "2i", 0.1953, 0.7295, 0.7286], ["C", "2i", 0.2134, 0.1135, 0.8608], ["C", "2i", 0.2238, 0.6005, 0.5328], ["C", "2i", 0.2275, 0.6071, 0.9502], ["C", "2i", 0.2427, 0.2353, 0.7789], ["C", "2i", 0.2418, 0.7303, 0.8646], ["C", "2i", 0.258, 0.6023, 0.0811], ["C", "2i", 0.2824, 0.6124, 0.6538], ["C", "2i", 0.2898, 0.8484, 0.9132], ["C", "2i", 0.3022, 0.718, 0.1313], ["C", "2i", 0.3202, 0.9786, 0.8265], ["C", "2i", 0.3181, 0.84, 0.0463], ["C", "2i", 0.3828, 0.2244, 0.664], ["C", "2i", 0.4616, 0.9688, 0.711], ["C", "2i", 0.4945, 0.0913, 0.6314], ["H", "2i", 0.0198, 0.0726, 0.2651], ["H", "2i", 0.026, 0.6942, 0.3924], ["H", "2i", 0.1254, 0.0955, 0.4798], ["H", "2i", 0.1042, 0.1224, 0.9505], ["H", "2i", 0.1549, 0.339, 0.8042], ["H", "2i", 0.1877, 0.5167, 0.9143], ["H", "2i", 0.291, 0.509, 0.4757], ["H", "2i", 0.3247, 0.7143, 0.2339], ["H", "2i", 0.3577, 0.93, 0.0837], ["H", "2i", 0.407, 0.3188, 0.5999], ["H", "2i", 0.3959, 0.5302, 0.6926], ["H", "2i", 0.3939, 0.916, 0.457], ["H", "2i", 0.4533, 0.1354, 0.3152], ["Br", "2i", 0.228, 0.4345, 0.1947]], "relaxed_in": "r²SCAN+rVV10", "starting_structure": "a measured one from the Crystallography Open Database"}, "ground_state": {"method": "r²SCAN+rVV10", "program": "our DFT code", "energy_above_hull_meV_per_atom": 161, "magnetic_order": "none"}, "notes_on_the_results": {"notes": ["Part of C 2p lies far down, among the s bands, which pull its lower mark down to −11.4 eV, and can pull its centre too, which comes out at −5.06 eV, so neither is given as a value.", "The remaining notes are on the crystal's structure and ground state.", "Its volume ends 8% smaller than in the measured structure from which it began. The calculation leaves out thermal and zero-point expansion."]}, "run_times": {"this_property": ["Our DFT code, r²SCAN+rVV10 single point with density of states (64 atoms, 36 k-points, 324-point k-mesh for the density of states): 2.7 min on 16 vCPUs (AMD EPYC)."]}}